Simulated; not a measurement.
{"formula": "Ca3ZrSi2O9", "space_group": "P2_1/c", "property": "point defect", "of": {"defect": "Zr vacancy"}, "method": {"name": "r²SCAN supercell at one k-point, searched from several starting structures in PBEsol, corrected for its size, and set against HSE06's band edges", "program": "VASP 6.6.1, with our DFT code for the band edges and the permittivity, and pydefect 0.10.1 for the correction"}, "notes": ["Charges from +4 to −4 were calculated, in a supercell of 120 atoms whose images lie 12.6 Å apart. There, at one mean-value k-point, away from Γ, VASP relaxed 96 defect structures with PBEsol, and then, with r²SCAN, the best at each charge that the defect held. A relaxation stops, often at its first step in the second functional, once it is predicted to gain under 4 meV more in the first or 8 meV in the second, and that gain is counted. One that runs out of steps may have up to 50 meV left. The size correction (after Kumagai and Oba) uses a static permittivity of 10.1 to 12.6 by axis.", "Only the nearest neighbours are listed, so longer bonds may be left out.", "The remaining notes are on the crystal's structure and ground state.", "The gap in r²SCAN is typically 20 to 30% too narrow, by our tests."], "caution": "Some of these results are doubtful; see the notes after them.", "values": {"stable_charges": null, "transition_levels": null, "formation_energy_with_fermi_level_at_valence_band_top_eV": null, "formation_energy_with_fermi_level_in_mid_gap_eV": null}, "structure": {"cell": {"a": 7.374, "b": 10.181, "c": 10.425, "beta": 91.09}, "sites": [["Ca", "4e", 0.1183, 0.1721, 0.0883], ["Ca", "4e", 0.3646, 0.0788, 0.3871], ["Ca", "4e", 0.3732, 0.6955, 0.4003], ["Zr", "4e", 0.1228, 0.5643, 0.1149], ["Si", "4e", 0.1674, 0.6234, 0.6833], ["Si", "4e", 0.4017, 0.1352, 0.809], ["O", "4e", 0.0856, 0.0047, 0.2532], ["O", "4e", 0.095, 0.111, 0.511], ["O", "4e", 0.1063, 0.7363, 0.2436], ["O", "4e", 0.1418, 0.6191, 0.5308], ["O", "4e", 0.3061, 0.5002, 0.2631], ["O", "4e", 0.3425, 0.6083, 0.0154], ["O", "4e", 0.3557, 0.235, 0.2246], ["O", "4e", 0.3792, 0.1679, 0.9585], ["O", "4e", 0.3834, 0.6063, 0.7265]], "relaxed_in": "r²SCAN", "starting_structure": "a measured one from the Crystallography Open Database"}, "ground_state": {"method": "r²SCAN", "program": "our DFT code", "energy_above_hull_meV_per_atom": 0, "magnetic_order": "none"}, "notes_on_the_results": {"notes": ["The band edges are HSE06's, by our DFT code, 6.3 eV apart. Aligned by the mean electrostatic potential, HSE06's valence-band top lies 0.77 eV below r²SCAN's, and its conduction-band bottom 0.36 eV above r²SCAN's, whose gap is 5.21 eV with the supercell's settings. Unless it is said below, a deep level stays put while those edges move, so its depth changes by that edge's shift.", "The defect's levels aren't settled, since at a charge of +4 and 0 a run didn't finish or didn't settle.", "The study goes on without counting those runs of the defect, so none of the numbers below is settled. That leaves no calculated state at a charge of +4, though one there may be stable. It may lie far lower, so any formation energy below may be far too high, and any charge beyond those that were calculated is a guess. As the Fermi level rises through the gap, the defect's charge goes from +3 to +1, then 0, then −1, then −3, then −4. (+3/+1) lies 0.58 eV above the valence-band top and 5.76 eV below the conduction-band bottom. It takes more than one electron at once (negative U), and there the charge +2 lies 0.14 eV higher. (+1/0) lies 1.49 eV above the valence-band top and 4.84 eV below the conduction-band bottom. (0/−1) lies 2.23 eV above the valence-band top and 4.10 eV below the conduction-band bottom. (−1/−3) lies 2.41 eV above the valence-band top and 3.92 eV below the conduction-band bottom. It takes more than one electron at once (negative U), and there the charge −2 lies 0.19 eV higher. (−3/−4) lies 3.39 eV above the valence-band top and 2.95 eV below the conduction-band bottom. But one of the defect's orbitals is on the border between those that move with their band edge and those that don't, which leaves its level (+3/+1) unsettled.", "At a charge of −4, its 6 nearest O (at first 1.99 to 2.21 Å away) move by 0.2 to 0.7 Å outwards. At a charge of −3, with one unpaired electron and 90% of the atoms' spin on one O, its 6 nearest O (at first 1.99 to 2.21 Å away) move by 0.2 to 0.6 Å outwards. At a charge of −1, with one unpaired electron and 65% of the atoms' spin on one O, one O atom nearby moves 1.8 Å, and then has 1 O at 1.38 Å. At a charge of 0, one O atom nearby moves 1.9 Å, into the empty site, and then has 2 O at 1.47 Å. At a charge of +1, with one unpaired electron and 66% of the atoms' spin on two O, one O atom nearby moves 2.2 Å, into the empty site, and then has 2 O at 1.37 to 1.40 Å.", "Formation energy, not settled: 4.12 eV with the Fermi level in mid-gap (3.91 eV at the valence-band top and −8.33 eV at the conduction-band bottom), under the conditions of growth that favour the defect most, with a chemical potential, counted from the element at 0 K, of −9.13 eV for Zr, in equilibrium with O₂ gas at 1000 K and 1 bar, solid CaSiO₃ from the Materials Project and solid Ca₈Si₅O₁₈ from the Materials Project. Under the conditions that favour it least, it costs 7.39 eV more. Where the energy is below zero, the defect would form until it had moved the Fermi level.", "At a charge of −4 the defect can capture a hole from the valence-band top, which frees 3.39 eV. Its luminescence isn't settled, since its levels aren't, so these numbers are only for information. The atoms then move, by 2.5 amu^½ Å in mass-weighted distance, and give 1.19 eV to phonons, so the emission peaks at 2.20 eV. Of that relaxation, 0.42 eV is the correction for the cell's size, mostly for the ions' polarisation beyond it. The motion and its forces are only those within the cell. By the forces that set off that motion, the phonons' mean energy is 45 meV, and so the Huang–Rhys factor is 27. That makes the band 0.54 eV wide at half its height in the cold, and 0.65 eV at 300 K. The two states' parabolas cross 1.0 eV up, which is the classical barrier to capture without light. Any error in HSE06's gap passes into these energies.", "At a charge of 0 at least one starting structure didn't settle, or rearranged the whole cell, and is left out. At a charge of −2 or above, the vacancy's holes can bond the anions around it in many ways. So further starting structures brought those anions together, or moved one towards the empty site. The most promising new structures, if any, were also relaxed in r²SCAN, and count where it finds them clearly lower. A still lower one isn't ruled out."], "on_the_method": {"known_error": "This sort of defect wasn't checked systematically, but donors' levels deeper than 0.1 eV were 0.4 eV from measured ones on average, and anion vacancies' 0.6 eV; formation energies were 0.5 eV off for Schottky and Frenkel pairs, nearly all in halides, and a like calculation of neutral oxygen vacancies was 0.8 eV off."}}, "run_times": {"this_property": ["Our DFT code, r²SCAN single point (60 atoms, 12 k-points): 11 s on 16 vCPUs (AMD EPYC).", "Our DFT code, HSE06 single point with band energies (60 atoms, 12 k-points, bands at 4 k-points): 5.7 min on 32 vCPUs (AMD EPYC).", "Our DFT code, r²SCAN single point with band energies (60 atoms, 36 k-points, bands at 4 k-points): 20 s on 16 vCPUs (AMD EPYC).", "Our DFT code, r²SCAN DFPT Γ-point phonons, permittivity and Born charges with their ground state (60 atoms, 12 k-points, further k-points of its own for the field's response): 5.7 min on 16 vCPUs (AMD EPYC).", "pydefect, finite-size charge corrections, 95 runs: 2 to 4 s each on 4 vCPUs, summing to 3.9 min.", "Its runs, timed or not, include those on the perfect crystal, and any on an element, but not those behind its hull of competing phases."]}}